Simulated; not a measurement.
{"formula": "LuPt3", "space_group": "Pm-3m", "property": "relaxed structure and ground state", "method": {"name": "PBE", "program": "VASP 6.6.1", "in_general": "The crystal is relaxed with density functional theory in VASP, a plane-wave PAW code, using PBE, a GGA functional, with spin. DFT starts from a learned potential's guess (PET-MAD or PET-OMat) where that lies near the starting structure, and from the starting structure too where the guess goes far. A few collinear magnetic orders are tried wherever a moment survives, and the relaxation keeps the starting symmetry unless such an order lowers it. All this is at 0 K, for perfectly ordered crystals, without zero-point energy, spin–orbit coupling, a Hubbard U or long-range dispersion forces. VASP gives the energies, forces and stresses, and our own optimiser moves the atoms and the cell, with the stress corrected for the finite cutoff."}, "values": {"volume_Å3_per_atom": 17.07, "density_g_per_cm3": 18.49, "formation_energy_eV_per_atom": -1.019, "band_gap_eV": 0.0, "magnetic_order": "none"}, "structure": {"cell": {"a": 4.087}, "sites": [["Lu", "1a", 0, 0, 0], ["Pt", "3c", 0, 0.5, 0.5]], "relaxed_in": "PBE", "starting_structure": "a measured one from the Crystallography Open Database", "before_relaxation": {"space_group": "Pm-3m", "cell": {"a": 4.027}, "sites": [["Lu", "1a", 0, 0, 0], ["Pt", "3c", 0, 0.5, 0.5]]}}, "measured": ["Measured at an unlisted temperature: a = 4.027 Å (Erdmann and Keller, Journal of Solid State Chemistry 7, 40, 1973; COD 1523563). The relaxed volume is 4.5% larger."], "notes_on_the_results": {"notes": ["Relaxed LuPt₃: space group Pm-3m, 4 atoms in the primitive cell, 17.07 Å³ per atom, 18.49 g/cm³", "Neighbours: Lu has 12 Pt at 2.89 Å [cuboctahedron]. Pt has 4 Lu at 2.89 Å and 8 Pt at 2.89 Å [cuboctahedron].", "Formation energy: −1.019 eV per atom, from hcp Lu (space group P6_3/mmc) and fcc Pt (space group Fm-3m).", "Magnetism: no moments. No lower state came from starting with parallel or opposed spins.", "Band gap (PBE): none, so it is a metal. The density of states at the Fermi level, averaged over about 0.1 eV, is 0.80 per eV per atom."]}, "run_times": {"this_calculation": ["VASP, PBE single point, 10 runs (light settings): from 10 s (4 atoms, 432 k-points) to 84 s (8 atoms, 216 k-points, spin-polarised) on 16 vCPUs, summing to 5.8 min.", "The learned potential PET-OMat, finite-difference Hessian to precondition DFT's relaxation, 2 runs (4 atoms): 10 to 12 s each on 4 vCPUs (AMD EPYC).", "VASP, PBE relaxation, 2 runs (4 atoms, 2 steps): 24 s (1,458 k-points) and 29 s (500 k-points) on 16 vCPUs (AMD EPYC).", "VASP, PBE single point with band energies (4 atoms, 686 k-points, bands at 78 k-points): 25 s on 16 vCPUs (Intel Xeon).", "Together these used 1.9 vCPU-hours."]}}